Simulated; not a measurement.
{"formula": "Nb2Ni9Au", "space_group": "P4/mmm", "property": "relaxed structure and formation energy", "method": {"name": "r²SCAN", "program": "dft", "known_error": "On alloys and other crystals with few anions or none in our tests, it missed measured formation enthalpies by 0.05 eV per atom and volumes by 1.5% on average. Its competing phases and elements may have used any of our builds. Put on one zero, their energies agreed within 0.13 meV per atom in nine of ten, but about one magnetic run in fifty ended in another state."}, "notes": ["A learned potential took the relaxation's first steps, and DFT finished it. No distortion of lower symmetry was looked for, except any that an order of spins or orbitals brings, so the crystal may be unstable against one.", "The values with spin–orbit coupling rest on a further run, with no atom moved. All the others leave it out.", "The hull is built from a list of measured and predicted phases of these elements, in the same method. Most of those were relaxed by a learned potential and then loosely by DFT, which in a few left the potential's cell as it was.", "In our tests the cohesive energies of 22 transition metals missed by 0.4 eV per atom on average, and a compound carries its elements' errors in proportion.", "The states at the Fermi level are averaged over about 0.1 eV.", "A label such as Ni1 counts that element's sites, in the structure's order.", "The formation energy is relative to bcc Nb, ferromagnetic fcc Ni and fcc Au.", "Our list of phases has no other structure of this formula, so none was compared."], "values": {"formation_energy_eV_per_atom": -0.152, "energy_above_hull_meV_per_atom": 53, "cohesive_energy_eV_per_atom": 5.0, "band_gap_eV": 0.0, "states_at_fermi_level_per_eV_per_atom": 0.27, "unenhanced_sommerfeld_coefficient_mJ_per_K2_per_mol_of_atoms": 0.63, "density_g_per_cm3": 10.41, "volume_Å3_per_atom": 12.11, "magnetic_order": "none", "list_of_orders": [{"order": "spins opposed in none of the Ni1–Ni1 pairs at 3.64 Å and all at 10.94 Å (0.3 μB on Ni)", "energy_meV_per_magnetic_atom": -12.4}, {"order": "parallel spins (0.3 μB on Ni)", "energy_meV_per_magnetic_atom": -10.3}, {"order": "spins opposed in all of the Ni1–Ni1 pairs at 3.64 Å and all at 10.94 Å (0.4 μB on Ni)", "energy_meV_per_magnetic_atom": -8.3}, {"order": "spins opposed in all of the Ni1–Ni1 pairs at 3.64 Å and none at 10.94 Å (0.4 μB on Ni)", "energy_meV_per_magnetic_atom": -8.1}, {"order": "no moments", "energy_meV_per_magnetic_atom": 0}], "formation_energy_with_spin_orbit_eV_per_atom": -0.159, "band_gap_with_spin_orbit_eV": 0.0, "states_at_fermi_level_with_spin_orbit_per_eV_per_atom": 0.27, "dimensions_of_bonding": 3, "is_polar": false, "nearest_neighbours_Å": {"Nb–Ni": 2.49, "Ni–Ni": 2.54, "Ni–Au": 2.58}, "neighbours": {"Nb": "12 Ni (4 at 2.49, 4 at 2.58 and 4 at 2.61 Å) [cuboctahedron]", "Ni1": "4 Au at 2.58 Å and 8 Ni at 2.63 Å [cuboctahedron]", "Ni2": "8 Ni (4 at 2.54 and 4 at 2.58 Å) and 4 Nb at 2.61 Å [cuboctahedron]", "Ni3": "8 Ni (4 at 2.54 and 4 at 2.56 Å) and 4 Nb at 2.58 Å [cuboctahedron]", "Ni4": "2 Nb at 2.49 Å, 8 Ni (2 at 2.56, 4 at 2.58 and 2 at 2.63 Å) and 2 Au at 2.63 Å [cuboctahedron]", "Au": "12 Ni (4 at 2.58 and 8 at 2.63 Å) [cuboctahedron]"}, "shortest_distances_of_other_pairs_Å": {"Nb–Au": 3.6, "Nb–Nb": 3.64, "Au–Au": 3.64}, "lowest_mixture_of_other_formulas": [{"formula": "NbNi4Au", "space_group": "F-43m", "share_of_atoms": 0.5, "formation_energy_eV_per_atom": -0.224, "structure_is_from": "Alexandria"}, {"formula": "NbNi3", "space_group": "Pmmn", "share_of_atoms": 0.333, "formation_energy_eV_per_atom": -0.281, "structure_is_from": "the Materials Project"}, {"formula": "Ni", "share_of_atoms": 0.167}], "energy_above_that_mixture_meV_per_atom": 53}, "structure": {"cell": {"a": 3.644, "c": 10.938}, "sites": [["Nb", "2g", 0, 0, 0.3289], ["Ni", "1c", 0.5, 0.5, 0], ["Ni", "2e", 0, 0.5, 0.5], ["Ni", "2h", 0.5, 0.5, 0.3376], ["Ni", "4i", 0, 0.5, 0.1736], ["Au", "1a", 0, 0, 0]], "relaxed_in": "r²SCAN", "before_relaxation": {"source": "a guess, made by putting other elements into a known structure and scaling its cell", "space_group": "P4/mmm", "cell": {"a": 3.678, "c": 10.916}, "sites": [["Nb", "2g", 0, 0, 0.3227], ["Ni", "1c", 0.5, 0.5, 0], ["Ni", "2e", 0, 0.5, 0.5], ["Ni", "2h", 0.5, 0.5, 0.3327], ["Ni", "4i", 0, 0.5, 0.1618], ["Au", "1a", 0, 0, 0]]}}, "notes_on_the_results": {"notes": ["This is the lowest state found from eight collinear starts. The list's distances and energies, per magnetic atom, are from rougher runs with fewer k-points, on the structure relaxed from parallel spins. With the full k-points, and relaxed only where that promised a gain, this state lies 0.2 meV per magnetic atom below parallel spins. The atoms that count as magnetic here are 1/9 of the Ni."]}, "run_times": {"relaxation_and_ground_state": ["The learned potential PET-OMat, first guess at the structure, which DFT may not use (12 atoms): 9 s on 4 vCPUs (Intel Xeon).", "r²SCAN single point, 7 runs (12 atoms): from 10 s (256 k-points, light settings) to 25 s (784 k-points) on 4 vCPUs (AMD EPYC), summing to 2.2 min.", "r²SCAN single point, 9 runs (spin-polarised): from 12 s (24 atoms, 128 k-points, light settings) to 69 s (24 atoms, 392 k-points) on 16 vCPUs, summing to 4.2 min.", "r²SCAN relaxation (12 atoms, 256 k-points, 6 steps): 8 s on 16 vCPUs (AMD EPYC).", "r²SCAN single point, 6 runs (spin-polarised): from 79 s (24 atoms, 128 k-points, light settings) to 18 min (24 atoms, 392 k-points) on 16 vCPUs (AMD EPYC), summing to 40 min.", "r²SCAN single point with band energies (12 atoms, 324 k-points, bands at 156 k-points): 31 s on 16 vCPUs (Intel Xeon).", "r²SCAN single point with density of states (12 atoms, 128 k-points, 1,024-point k-mesh for the density of states): 25 s on 4 vCPUs (AMD EPYC).", "r²SCAN+SOC single point with density of states (12 atoms, 128 k-points, 1,024-point k-mesh for the density of states): 25 s on 16 vCPUs (AMD EPYC).", "Together these used 12 vCPU-hours."]}}